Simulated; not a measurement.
{"title": "Surface group's replacement, on Si(100)-(2×1), with one NH₂ and one H on each dimer, and every NH₂ on the same side of the row: MeOH replaces a surface NH₂ with OMe, releasing NH₃", "sort": "surface group's replacement", "process": "Steps of this sort occur in a surface's treatment before or during atomic layer deposition. These molecules and this surface are one of many combinations that were calculated for comparison, and need not be a working process.", "equation": "NH₂* + MeOH → OMe* + NH₃", "notation": "A star marks what is bound to the surface.", "surface": "Si(100)-(2×1), with one NH₂ and one H on each dimer, and every NH₂ on the same side of the row", "molecules": ["MeOH, methanol", "NH₃, ammonia"], "series": [{"series": "on several surfaces: MeOH replaces a surface NH₂ with OMe, releasing NH₃", "what_changes": "the surface", "here": "Si(100)-(2×1), with one NH₂ and one H on each dimer, and every NH₂ on the same side of the row"}, {"series": "on Si(100)-(2×1), with one NH₂ and one H on each dimer, and every NH₂ on the same side of the row: HY replaces a surface NH₂ with Y, releasing NH₃", "what_changes": "the molecule HY", "here": "MeOH"}], "method": {"slab": "The slab was cut from the bulk crystal, with 7 atomic layers and an H-capped back. The lowest 2 layers and their H are held. The top's arrangement is the lowest in DFT of several that annealing with the learned potential PET-MAD-S proposed. The cell has r²SCAN+rVV10's own lattice constants. For this record DFT relaxed all but the 32 held atoms of the slab's 88 (Si₅₆N₄H₂₈), in a periodic cell of 10.87 by 10.87 Å at 90° (1.18 nm²) that is 27.5 Å high. Any DFT that went into making the slab beforehand, as for its lattice constants, was done in our DFT code, another plane-wave PAW code.", "dft": "Plane-wave PAW DFT in VASP 6.6.1, with a cutoff of 500 eV, a 2×2 mesh of k-points shifted from Γ by 0.5 and 0.5 of a step, Gaussian smearing of 0.01 eV and a dipole correction. Each gas is one molecule in a box, at the same cutoff. The PAW datasets are VASP's C_GW_new, H_GW, N_GW_new, O_GW_new and Si, whose projectors are applied in real space on slabs. Structures were converged on r²SCAN+rVV10's own forces, to 0.03 eV/Å unless a doubt says otherwise, by our optimiser, in which a learned potential only chooses the next point. Each energy is then a single point from a fresh start, with its total moment held at a whole number. Where a closed shell on a slab had orbitals that polarise easily, or a narrow gap, a start with opposed moments was tried too, and a triplet if that won, if the gap was narrow or, in r²SCAN+rVV10, if one atom had filled and empty levels close together. A molecule with a small gap was tried at other total moments. Other methods began from r²SCAN+rVV10's moments, and on a slab kept an open shell's total. The lowest state is given, and that search can miss a lower one. The values in HSE06-D3(BJ), rev-vdW-DF2 and RPBE are such single points on r²SCAN+rVV10's structures, and not those methods' own minima or saddles. RPBE has no dispersion term, so can put a state that dispersion binds, as it does a large adsorbed molecule, far too high. Short launches in RPBE start each run, seed its spins, and print the charges of r²SCAN+rVV10's orbitals, which they then hold still. Their energies and forces, of which VASP can warn, aren't used.", "search": "Paths were searched with the potential PET-MAD (PET-MAD-S 1.6, learned from r²SCAN without spin), with D3(BJ) added. From 1 choice of reacting atoms it relaxed 205 poses with the bonds half made, tried to climb from 17 of them to saddles, and drove the bonds from 20 other starts, and found 37 paths, repeats included. A second learned potential made 74 further searches for saddles and relaxed 200 poses of the adsorbed gas. One of the lowest paths was then tried in DFT. Each saddle has a negative curvature in DFT, and was followed down on both sides. A lower path, or another reaction altogether, may exist. Any barrier between the gas and the path's start wasn't searched for in DFT.", "clusters": "A value “on a cluster” is the slab's in HSE06-D3(BJ), plus the named method's less HSE06-D3(BJ)'s on CH15NOSi4, which is cut from each structure around the reacting atoms, with H on its 8 cut bonds. A gas is its own cluster. Those runs are PySCF's, all-electron and scalar-relativistic (X2C), with density fitting and no counterpoise correction. The functionals are in x2c-TZVPPall with added diffuse functions, and the VV10 and rVV10 terms are evaluated on densities that were converged without them. CCSD(T) is on restricted Hartree–Fock orbitals in x2c-TZVPPall, with a frozen core, and without the empty natural orbitals that MP2 and HSE06 hardly fill. MP2 adds those orbitals and the step to x2c-QZVPPall with diffuse functions, without extrapolating. Whatever the cluster leaves out, such as most of a molecule's binding by dispersion, stays the hybrid's. As a test of the cut, the change from r²SCAN+rVV10 to HSE06-D3(BJ) in the barrier differs by 0.00 eV between cluster and slab, or 0% of that value. In six other cases, ωB97M-V's values on a cluster lay a mean 0.07 eV (6%) from its values on the whole slab in our DFT code, mostly binding more, and 0.19 eV (25%) for one adsorption.", "zero_point_terms": "They are harmonic, from the vibrations of 14 atoms at and around the reacting bonds, with all the others held. Each is for r²SCAN+rVV10's own states, and needn't suit a method whose value is between others. DFT's are from central differences of 0.03 Å, which soften the turning of an X–H, so that a free H₂'s or HF's reads up to about 200i cm⁻¹. "}, "known_errors": ["This sort of step hasn't been checked against measurements. Where 17 of our saddles' energies from the gas were set against experiments, mostly for small molecules on silicon and metals, r²SCAN+rVV10 was off by 0.38 eV on average (70% of their mean size), and too low in 16. On the same structures the error was 0.30 eV (55%) in rev-vdW-DF2, 0.28 eV (51%) in RPBE. These checks, and any counts of repeated searches, are from calculations in our DFT code, another code. On our DFT code's structures for 81 cases, VASP's barriers and energies differed from that code's by a mean 0.016 eV in r²SCAN+rVV10 (1.4% of their mean size), by 0.009 eV or less in HSE06-D3(BJ) and RPBE (under 1%), and by 0.031 eV in rev-vdW-DF2 (3%). In the 38 quickest of 64 cases that were repeated whole, r²SCAN+rVV10's values differed by a median 0.013 eV (1%). But three of those searches ended with another path or site, and had values up to fourfold, or 1.5 eV, apart.", "In 97 random steps of this kind, searched with one potential, a second search with twice the tries found a path more than 0.1 eV lower, or one with no barrier, in 16, where barriers averaged 0.9 eV. Three slower ones hadn't ended, and neither search can find a mechanism that wasn't among its routes.", "In our DFT code, a finer k-mesh moved barriers and reaction energies by under 0.01 eV on average (under 1%), and by 0.17 eV at most.", "Energies are electronic ones, extrapolated to no smearing, with no zero-point, thermal or entropy terms and no spin–orbit coupling. They hold for this slab and coverage, and the slab's size wasn't varied for this case."], "reacting_bonds": {"site_and_mechanism": "in place of an NH₂ bonded to one Si, with the molecule's hydrogen going straight to the NH₂", "bonds_to_form": ["H94–N86", "Si56–O90"], "bonds_to_break": ["O90–H94"], "bonds_free_to_break_or_stay": ["Si56–N86"]}, "outcome": "One saddle was found on the path.", "values": [{"quantity": "barrier", "definition": "The energy of the saddle less that of the path's start.", "eV": {"r²SCAN+rVV10": 0.97, "CCSD(T) on a cluster": 1.13, "HSE06-D3(BJ)": 1.06, "rev-vdW-DF2": 0.87, "RPBE": 1.23, "ωB97M-V on a cluster": 1.07}, "agreement": "The slab's 3 methods with dispersion span 0.19 eV, or 20% of r²SCAN+rVV10's value.", "zero_point_term_to_add_eV": {"r²SCAN+rVV10": -0.03}}, {"quantity": "saddle's energy from the gas", "definition": "The energy of the saddle less that of the reactants apart. It's negative where the saddle lies below the gas's level.", "eV": {"r²SCAN+rVV10": 0.37, "CCSD(T) on a cluster": 0.58, "HSE06-D3(BJ)": 0.47, "rev-vdW-DF2": 0.27, "RPBE": 1.05, "ωB97M-V on a cluster": 0.51}, "agreement": "The slab's 3 methods with dispersion agree on the sign, and span 0.20 eV, or 54% of r²SCAN+rVV10's value. RPBE, without dispersion, has the same sign as r²SCAN+rVV10.", "zero_point_term_to_add_eV": {"r²SCAN+rVV10": 0.03}}, {"quantity": "reverse barrier", "definition": "The energy of the saddle less that of the path's end.", "eV": {"r²SCAN+rVV10": 1.11, "CCSD(T) on a cluster": 1.3, "HSE06-D3(BJ)": 1.13, "rev-vdW-DF2": 0.96, "RPBE": 1.08, "ωB97M-V on a cluster": 1.23}, "agreement": "The slab's 3 methods with dispersion span 0.17 eV, or 15% of r²SCAN+rVV10's value.", "zero_point_term_to_add_eV": {"r²SCAN+rVV10": -0.02}}, {"quantity": "adsorption energy", "definition": "The energy of the path's start less that of the reactants apart. It's negative where the gas binds, before it reacts. Only places near the reacting sites were searched.", "eV": {"r²SCAN+rVV10": -0.61, "CCSD(T) on a cluster": -0.56, "HSE06-D3(BJ)": -0.59, "rev-vdW-DF2": -0.6, "RPBE": -0.17, "ωB97M-V on a cluster": -0.56}, "agreement": "The slab's 3 methods with dispersion agree on the sign, and span 0.02 eV, or 3% of r²SCAN+rVV10's value. RPBE, without dispersion, has the same sign as r²SCAN+rVV10.", "zero_point_term_to_add_eV": {"r²SCAN+rVV10": 0.06}}, {"quantity": "reaction energy", "definition": "The energy of the products apart less that of the reactants apart. It's negative where the step releases energy. The surface after was relaxed from this path's end, and may not be in its lowest form.", "eV": {"r²SCAN+rVV10": -0.46, "CCSD(T) on a cluster": -0.48, "HSE06-D3(BJ)": -0.42, "rev-vdW-DF2": -0.45, "RPBE": -0.32, "ωB97M-V on a cluster": -0.46}, "agreement": "The slab's 3 methods with dispersion agree on the sign, and span 0.04 eV, or 9% of r²SCAN+rVV10's value. RPBE, without dispersion, has the same sign as r²SCAN+rVV10.", "zero_point_term_to_add_eV": {"r²SCAN+rVV10": -0.01}}, {"quantity": "reaction energy to the lowest product found", "definition": "The same equation's energy, to the lowest product of a separate search over sites and conformers, which a learned potential proposed and DFT relaxed. No path to that product was calculated. This case's series take this value. Its route or site, before it relaxed: in place of an NH₂ bonded to one Si, with the molecule's hydrogen going straight to the NH₂. In it Si56 is bonded to O90, Si47, Si48 and Si51; O90 is bonded to C89 and Si56.", "eV": {"r²SCAN+rVV10": -0.59, "HSE06-D3(BJ)": -0.54, "rev-vdW-DF2": -0.57, "RPBE": -0.33}, "agreement": "The slab's 3 methods with dispersion agree on the sign, and span 0.05 eV, or 8% of r²SCAN+rVV10's value. RPBE, without dispersion, has the same sign as r²SCAN+rVV10."}, {"quantity": "reaction energy before anything leaves", "definition": "The energy of the path's end less that of the reactants apart.", "eV": {"r²SCAN+rVV10": -0.74, "CCSD(T) on a cluster": -0.72, "HSE06-D3(BJ)": -0.66, "rev-vdW-DF2": -0.69, "RPBE": -0.02, "ωB97M-V on a cluster": -0.72}, "agreement": "The slab's 3 methods with dispersion agree on the sign, and span 0.08 eV, or 11% of r²SCAN+rVV10's value.", "zero_point_term_to_add_eV": {"r²SCAN+rVV10": 0.06}}, {"quantity": "desorption energy of what leaves", "definition": "The energy of the products apart less that of the path's end. It includes the surface's relaxation afterwards, and no barrier to it was searched for.", "eV": {"r²SCAN+rVV10": 0.28, "CCSD(T) on a cluster": 0.25, "HSE06-D3(BJ)": 0.24, "rev-vdW-DF2": 0.24, "RPBE": -0.29, "ωB97M-V on a cluster": 0.26}, "agreement": "The slab's 3 methods with dispersion agree on the sign, and span 0.04 eV, or 14% of r²SCAN+rVV10's value. RPBE, without dispersion, has the opposite sign to r²SCAN+rVV10.", "zero_point_term_to_add_eV": {"r²SCAN+rVV10": -0.07}}], "rate_constants": {"about": "log₁₀ of rates in s⁻¹ over one saddle at one site, by harmonic transition-state theory. Each takes its method's energies, and r²SCAN+rVV10's quantum vibrations of the atoms that the zero-point terms cover, with those under 50 cm⁻¹ raised to that. The spread is that of the methods with dispersion. It isn't the whole error, since tunnelling, other paths, anharmonic motion and the other atoms' entropy are left out. None is given where a barrier is too low for the theory, or from a molecule that the method binds by under 3kT. They haven't been checked against measurements, and aren't rates of growth or etching.", "tables": [{"of": "From the gas over the saddle. It's for a free site and an ideal gas at 1 Torr, and holds while adsorbed molecules mostly desorb again. None is given where they would mostly fill the site.", "rates": [{"celsius": 100, "log10_per_second": {"r²SCAN+rVV10": -4.6, "CCSD(T) on a cluster": -7.4, "HSE06-D3(BJ)": -6.0, "rev-vdW-DF2": -3.3, "RPBE": -13.9, "ωB97M-V on a cluster": -6.5}, "spread_in_decades": 4.1}, {"celsius": 200, "log10_per_second": {"r²SCAN+rVV10": -3.4, "CCSD(T) on a cluster": -5.7, "HSE06-D3(BJ)": -4.6, "rev-vdW-DF2": -2.4, "RPBE": -10.8, "ωB97M-V on a cluster": -5.0}, "spread_in_decades": 3.3}, {"celsius": 300, "log10_per_second": {"r²SCAN+rVV10": -2.7, "CCSD(T) on a cluster": -4.5, "HSE06-D3(BJ)": -3.6, "rev-vdW-DF2": -1.9, "RPBE": -8.7, "ωB97M-V on a cluster": -4.0}, "spread_in_decades": 2.6}, {"celsius": 400, "log10_per_second": {"r²SCAN+rVV10": -2.1, "CCSD(T) on a cluster": -3.7, "HSE06-D3(BJ)": -2.9, "rev-vdW-DF2": -1.4, "RPBE": -7.3, "ωB97M-V on a cluster": -3.2}, "spread_in_decades": 2.3}]}, {"of": "From the path's start over the saddle. The molecule can desorb instead, so this doesn't rank gases by how readily they react.", "rates": [{"celsius": 100, "log10_per_second": {"r²SCAN+rVV10": -1.2, "CCSD(T) on a cluster": -3.4, "HSE06-D3(BJ)": -2.5, "rev-vdW-DF2": 0.1, "RPBE": -4.7, "ωB97M-V on a cluster": -2.5}, "spread_in_decades": 3.5}, {"celsius": 200, "log10_per_second": {"r²SCAN+rVV10": 1.4, "CCSD(T) on a cluster": -0.3, "HSE06-D3(BJ)": 0.5, "rev-vdW-DF2": 2.5, "RPBE": null, "ωB97M-V on a cluster": 0.4}, "spread_in_decades": 2.8}, {"celsius": 300, "log10_per_second": {"r²SCAN+rVV10": 3.1, "CCSD(T) on a cluster": 1.7, "HSE06-D3(BJ)": 2.4, "rev-vdW-DF2": 4.0, "RPBE": null, "ωB97M-V on a cluster": 2.3}, "spread_in_decades": 2.3}, {"celsius": 400, "log10_per_second": {"r²SCAN+rVV10": 4.4, "CCSD(T) on a cluster": 3.2, "HSE06-D3(BJ)": 3.7, "rev-vdW-DF2": 5.1, "RPBE": null, "ωB97M-V on a cluster": 3.7}, "spread_in_decades": 1.9}]}, {"of": "Backwards from the path's end over the saddle. The molecule can desorb instead, so this doesn't rank gases by how readily they react.", "rates": [{"celsius": 100, "log10_per_second": {"r²SCAN+rVV10": -2.9, "CCSD(T) on a cluster": -5.5, "HSE06-D3(BJ)": -3.2, "rev-vdW-DF2": -0.9, "RPBE": null, "ωB97M-V on a cluster": -4.6}, "spread_in_decades": 4.6}, {"celsius": 200, "log10_per_second": {"r²SCAN+rVV10": 0.1, "CCSD(T) on a cluster": -1.9, "HSE06-D3(BJ)": -0.1, "rev-vdW-DF2": 1.7, "RPBE": null, "ωB97M-V on a cluster": -1.2}, "spread_in_decades": 3.6}, {"celsius": 300, "log10_per_second": {"r²SCAN+rVV10": 2.1, "CCSD(T) on a cluster": 0.4, "HSE06-D3(BJ)": 1.9, "rev-vdW-DF2": 3.4, "RPBE": null, "ωB97M-V on a cluster": 1.0}, "spread_in_decades": 3.0}, {"celsius": 400, "log10_per_second": {"r²SCAN+rVV10": 3.4, "CCSD(T) on a cluster": 2.0, "HSE06-D3(BJ)": null, "rev-vdW-DF2": null, "RPBE": null, "ωB97M-V on a cluster": 2.5}}]}]}, "notes": ["Where two minima follow each other on the path, the saddle between them wasn't located. They can differ in conformation or in bonding.", "HSE06-D3(BJ)'s exact exchange is on VASP's coarser grid (PRECFOCK = Fast). "], "states": {"about": "All of these are r²SCAN+rVV10's, unless a key names another method. An atom's number is its place in the cell, and a bonded neighbour is any atom within about 1.3 times the sum of the covalent radii, which at a saddle can be a mere contact. Energies count from the surface before the step, with any arriving gas far away. An imaginary wavenumber is from DFT's curvature along a direction that the optimiser's model gave, so its size is roughly a lower limit. Stiff vibrations are the harmonic ones above 1300 cm⁻¹, of the atoms around the reacting bonds alone. A slab's gap and edges are those of the whole thin slab at its k-points, surface states and underside included, so they aren't the material's own. Those points omit Γ, so they can overstate even the slab's gap, and serve only to compare states. Where a molecule has no bound empty level, its LUMO is a state of its box. The dipole is the whole cell's, and is positive where its positive end is on top. Bader's charges are left out where their basins were doubtful, and on a slab with covalent bonds between like atoms, where their signs can mislead. Hirshfeld's are on another scale, and are usually several times smaller. ", "in_order": [{"state": "the surface before the step", "is": "a minimum", "lengths_Å": {"Si56–N86": 1.74}, "stiff_vibrations_per_cm": [1567, 2124, 3480, 3567], "bonded_neighbours_Å": {"Si56": "N86 1.74, Si48 2.36, Si47 2.37, Si51 2.42", "N86": "H88 1.01, H87 1.01, Si56 1.74"}, "hirshfeld_charges_e": {"Si56": 0.15, "N86": -0.3}, "gap_eV": {"r²SCAN+rVV10": 1.52, "HSE06-D3(BJ)": 1.96}, "band_edges_from_the_vacuum_eV": {"r²SCAN+rVV10": {"highest_filled": -4.54, "lowest_empty": -3.02}, "HSE06-D3(BJ)": {"highest_filled": -4.84, "lowest_empty": -2.87}}, "dipole_e_Å": 0.43}, {"state": "the arriving gas", "is": "a molecule of CH₄O", "lengths_Å": {"O90–H94": 0.96}, "stiff_vibrations_per_cm": [1370, 1464, 1486, 1502, 2982, 3036, 3113, 3803], "bonded_neighbours_Å": {"O90": "H94 0.96, C89 1.42", "H94": "O90 0.96"}, "hirshfeld_charges_e": {"O90": -0.24, "H94": 0.16}, "homo_lumo_gap_eV": {"r²SCAN+rVV10": 6.37, "HSE06-D3(BJ)": 7.05}}, {"state": "the path's start", "is": "a minimum", "energy_eV": -0.61, "lengths_Å": {"H94–N86": 1.82, "Si56–O90": 3.56, "O90–H94": 0.99, "Si56–N86": 1.77}, "bonded_neighbours_Å": {"Si56": "N86 1.77, Si47 2.36, Si48 2.36, Si51 2.41", "N86": "H88 1.02, H87 1.02, Si56 1.77", "O90": "H94 0.99, C89 1.41", "H94": "O90 0.99"}, "hirshfeld_charges_e": {"Si56": 0.15, "N86": -0.26, "O90": -0.2, "H94": 0.1}, "gap_eV": {"r²SCAN+rVV10": 1.52, "HSE06-D3(BJ)": 1.97}, "dipole_e_Å": 0.47}, {"state": "the saddle", "is": "a saddle", "energy_eV": 0.37, "lengths_Å": {"H94–N86": 1.07, "Si56–O90": 2.38, "O90–H94": 1.6, "Si56–N86": 1.89}, "angles_deg": {"O90–H94–N86": 133, "Si56–N86–H94": 93, "H94–O90–Si56": 64, "N86–Si56–O90": 69}, "imaginary_wavenumber_per_cm": 255, "bonded_neighbours_Å": {"Si56": "N86 1.89, Si48 2.35, Si51 2.39, Si47 2.40", "N86": "H88 1.02, H87 1.03, H94 1.07, Si56 1.89", "O90": "C89 1.40", "H94": "N86 1.07"}, "hirshfeld_charges_e": {"Si56": 0.17, "N86": -0.15, "O90": -0.26, "H94": 0.1}, "gap_eV": {"r²SCAN+rVV10": 1.54, "HSE06-D3(BJ)": 1.98}, "dipole_e_Å": 0.52}, {"state": "intermediate 1", "is": "a minimum", "energy_eV": -0.32, "lengths_Å": {"H94–N86": 1.02, "Si56–O90": 1.71, "O90–H94": 2.54, "Si56–N86": 2.16}}, {"state": "the path's end", "is": "a minimum", "energy_eV": -0.74, "lengths_Å": {"H94–N86": 1.02, "Si56–O90": 1.67, "O90–H94": 2.34, "Si56–N86": 3.62}, "bonded_neighbours_Å": {"Si56": "O90 1.67, Si48 2.35, Si47 2.38, Si51 2.42", "N86": "H88 1.01, H94 1.02, H87 1.02", "O90": "C89 1.43, Si56 1.67", "H94": "N86 1.02"}, "hirshfeld_charges_e": {"Si56": 0.17, "N86": -0.27, "O90": -0.23, "H94": 0.09}, "gap_eV": {"r²SCAN+rVV10": 1.53, "HSE06-D3(BJ)": 1.97}, "dipole_e_Å": 0.54}, {"state": "the surface after the step", "is": "a minimum", "lengths_Å": {"Si56–O90": 1.66}, "stiff_vibrations_per_cm": [1467, 1491, 1495, 2117, 2985, 3058, 3088], "bonded_neighbours_Å": {"Si56": "O90 1.66, Si48 2.35, Si47 2.38, Si51 2.43", "O90": "C89 1.43, Si56 1.66"}, "hirshfeld_charges_e": {"Si56": 0.17, "O90": -0.23}, "gap_eV": {"r²SCAN+rVV10": 1.53, "HSE06-D3(BJ)": 1.98}, "band_edges_from_the_vacuum_eV": {"r²SCAN+rVV10": {"highest_filled": -4.57, "lowest_empty": -3.04}, "HSE06-D3(BJ)": {"highest_filled": -4.86, "lowest_empty": -2.88}}, "dipole_e_Å": 0.42}, {"state": "the leaving gas", "is": "a molecule of NH₃", "lengths_Å": {"H94–N86": 1.01}, "stiff_vibrations_per_cm": [1662, 1665, 3450, 3571, 3576], "bonded_neighbours_Å": {"N86": "H88 1.01, H87 1.01, H94 1.01", "H94": "N86 1.01"}, "hirshfeld_charges_e": {"N86": -0.3, "H94": 0.1}, "homo_lumo_gap_eV": {"r²SCAN+rVV10": 6.2, "HSE06-D3(BJ)": 6.75}}]}, "structures": {"about": "Positions in Å of the reacting groups and the atoms that hold them, with the vacuum along +z. The slab is periodic in its plane, so two bonded atoms may be printed a cell apart. The minima and saddles are r²SCAN+rVV10's.", "the path's start": "Si47 -1.28 1.28 13.67; Si48 1.45 4.02 13.78; Si51 2.20 0.50 14.93; Si56 0.49 2.20 14.93; N86 0.05 2.55 16.61; H87 -0.55 1.83 17.01; H88 -0.41 3.45 16.74; C89 2.96 2.06 18.78; O90 2.58 2.92 17.72; H91 3.17 1.04 18.43; H92 3.88 2.46 19.23; H93 2.19 2.02 19.57; H94 1.66 2.70 17.43", "the saddle": "Si47 -1.22 1.30 13.66; Si48 1.45 4.05 13.78; Si51 2.20 0.44 14.93; Si56 0.58 2.20 14.96; N86 -0.44 2.56 16.51; H87 -0.93 1.72 16.85; H88 -1.13 3.29 16.37; C89 2.67 2.40 17.73; O90 1.96 3.05 16.70; H91 3.52 1.81 17.35; H92 3.08 3.13 18.44; H93 2.03 1.70 18.30; H94 0.41 2.90 17.07", "the path's end": "Si47 -1.28 1.30 13.82; Si48 1.46 4.01 13.70; Si51 2.26 0.47 14.90; Si56 0.60 2.22 14.95; N86 -2.60 2.90 16.53; H87 -2.35 2.10 17.10; H88 -3.38 3.37 16.98; C89 0.30 1.84 17.62; O90 0.40 2.76 16.52; H91 1.29 1.47 17.89; H92 -0.13 2.38 18.47; H93 -0.35 0.99 17.38; H94 -1.80 3.53 16.55"}, "run_times": ["search for the step's paths with the learned potential PET-MAD and D3(BJ) (94 atoms): 2,346 s on 16 vCPUs (AMD EPYC).", "first guesses at the step's saddles with the learned potential PET-MAD and D3(BJ) (94 atoms): 345 s on 16 vCPUs (AMD EPYC).", "searches for saddles and their ends with a learned potential, and not DFT, 2 runs (94 atoms): 18 to 225 s each on one shared H100.", "relaxations with a learned potential, and not DFT, 2 runs (90 to 94 atoms): 10 to 21 s each on one shared H100.", "checks of the proposed structures with the learned potential PET-MAD and D3(BJ), 2 runs (94 atoms): 27 to 28 s each on 8 vCPUs (AMD EPYC, Intel Xeon).", "search for the lowest product with the learned potential PET-MAD and D3(BJ) (94 atoms): 262 s on 16 vCPUs (AMD EPYC).", "single points of a molecule or a capped cluster in HSE06-D3(BJ), ωB97M-V, r²SCAN+rVV10, in a triple-zeta basis, in PySCF, 7 runs (4 to 22 atoms): 9 to 166 s each on 8 vCPUs (AMD EPYC, Intel Xeon).", "CCSD(T) of a molecule or a capped cluster in a triple-zeta basis, with MP2 in a quadruple-zeta one, in PySCF, 4 runs (4 to 18 atoms): 7 to 202 s each on 8 vCPUs (AMD EPYC, Intel Xeon).", "CCSD(T) of a molecule or a capped cluster in a triple-zeta basis, with MP2 in a quadruple-zeta one, in PySCF, 3 runs (22 atoms): 351 to 373 s each on 16 vCPUs (AMD EPYC, Intel Xeon)."]}